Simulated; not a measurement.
{"formula": "Ag2HgSiS4", "space_group": "Pmn2_1", "property": "self-trapping of a carrier as a small polaron", "of": {"carrier": "hole"}, "method": {"name": "r²SCAN supercell at one k-point, searched from several distortions in PBEsol, with the carrier's self-interaction avoided by taking its energy from an orbital of the distorted, neutral cell and its forces from a run with a twentieth of it", "program": "VASP 6.6.1, with our DFT code for the permittivities", "known_error": "In 34 cases in oxides and halides, of which only three were free holes, it agreed with measurement on whether a carrier traps itself."}, "notes": ["A starting distortion around a single atom was calculated for S and Ag, and for no other element.", "Only a few of the crystal's bonds and sites were distorted, so a trap elsewhere isn't ruled out.", "The values leave out spin–orbit coupling.", "The remaining notes are on the crystal's structure and ground state.", "r²SCAN puts Cu's and Ag's filled d levels too high, so such a compound's gap is typically 0.6 to 1.1 eV too narrow, and can close."], "values": {"trapping_energy_eV": 0.0}, "structure": {"cell": {"a": 7.665, "b": 7.04, "c": 6.636}, "sites": [["Ag", "4b", 0.2412, 0.1707, 0], ["Hg", "2a", 0, 0.3673, 0.4858], ["Si", "2a", 0, 0.6756, 0.9825], ["S", "2a", 0, 0.3913, 0.8726], ["S", "2a", 0, 0.6852, 0.3037], ["S", "4b", 0.2252, 0.827, 0.8778]], "relaxed_in": "r²SCAN", "starting_structure": "a guess, made by putting other elements into another crystal's structure, and relaxing or resizing it with learned potentials"}, "ground_state": {"method": "r²SCAN", "program": "our DFT code", "energy_above_hull_meV_per_atom": 0, "magnetic_order": "none"}, "notes_on_the_results": {"notes": ["The supercell has 48 atoms, and its images lie 9.7 Å apart. In that cell, at one mean-value k-point, away from Γ, VASP relaxed six starting distortions with PBEsol, in which none bound the hole, and then the likeliest of them with r²SCAN. In r²SCAN, at that k-point, the undistorted cell's highest filled orbital is 52% on S and 45% on Ag, counting only what lies within spheres about the atoms.", "No self-trapped hole was found. From the likeliest starting structure it spread too far to count as localised in both functionals, even when the forces that it exerts on the atoms were artificially increased. So the trapping energy is given as 0. A large polaron, wider than the cell, isn't ruled out."]}, "run_times": {"this_property": ["Our DFT code, r²SCAN single point (16 atoms, 36 k-points): 14 s on 4 vCPUs (AMD EPYC).", "Our DFT code, r²SCAN DFPT Γ-point phonons, permittivity and Born charges with their ground state (16 atoms, 72 k-points, 294-point k-mesh for the density and further k-points of its own for the field's response): 4.0 min on 16 vCPUs (AMD EPYC).", "Our DFT code, r²SCAN DFPT Γ-point phonons with their ground state (16 atoms, 250 k-points): 3.8 min on 16 vCPUs (AMD EPYC).", "pydefect, finite-size charge corrections, 3 runs: 2 to 3 s each on 4 vCPUs (AMD EPYC), summing to 8 s."]}}